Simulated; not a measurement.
{"formula": "Co6Sn4B", "space_group": "P6_3/mmc", "property": "orbital make-up of the electronic states", "method": {"name": "r²SCAN, with Löwdin's projections of the states", "program": "our DFT code", "known_error": "In our tests on 61 crystals, our DFT code and VASP agreed within 0.05 eV on a centre and 1 point on a share nine times in ten, but another choice of orbitals often changes a share by 10 to 60% of itself, and typically moves a centre by 0.1 eV, or by 0.3 for an early metal's d and 0.7 for a metal's p."}, "notes": ["Our DFT code projects the states on free atoms' orbitals, made orthogonal by Löwdin's method, and our own script averages over energy, so counts and shares are approximate.", "A shell's centre is the mean energy of the middle 80% of its filled states, over all its element's atoms, and its marks are the means around their 10% and 90% points. Its count includes its share of the bonds, so a formally empty shell has one too.", "Energies are from the Fermi level, and states are counted down to −12 eV, or −17 for Sn 5s, Sn 5p and B 2p. A shell may have gaps between its marks, so its centre is a mean and needn't be a level. Weight in a distant band can pull a mark far out, and the centre too.", "Densities of states are of both spins, and are converged to about 5%, except beside narrow peaks and in dips. Those at the Fermi level are averaged over about 0.1 eV, so beside a steep edge they take in its tail.", "The rest of the states lies in shells that aren't named, such as most elements' outer s, or in no orbital, as between the atoms. Most metals' empty p shells aren't projected on, so their neighbours' counts and shares take in part of that weight.", "These states are calculated without spin–orbit coupling, which would split Sn 5p.", "The remaining notes are on the crystal's structure and ground state.", "r²SCAN puts the magnetic metals Cr, Fe and Co too low in energy beside many of their compounds, so one that has been made can seem unstable, most of all where that element is among its competing phases. r²SCAN puts grey tin, the reference for Sn, about 0.1 eV per atom too far below white tin, the metal (against the real difference in Mehl et al., arXiv:2010.07168). So a metal's formation energy can be about 0.1 eV too high for each Sn atom, as our fit to measured intermetallics also finds, with a wide scatter. That changes its energy above the hull only where elemental Sn is a competing phase."], "caution": "The crystal's structure or ground state is in some doubt; see the notes after the results.", "values": {"filled_shells": {"Co 3d": {"electrons_per_atom": 8.0, "centre_eV": -1.81, "lower_mark_eV": -3.9, "upper_mark_eV": -0.5}, "Sn 5s": {"electrons_per_atom": 1.4, "centre_eV": -8.01, "lower_mark_eV": -10.4, "upper_mark_eV": -4.0}, "Sn 5p": {"electrons_per_atom": 2.7, "centre_eV": -3.78, "lower_mark_eV": -7.7, "upper_mark_eV": -1.6}, "B 2p": {"electrons_per_atom": 2.7, "centre_eV": -4.69, "lower_mark_eV": -7.7, "upper_mark_eV": -2.4}}, "states_at_the_fermi_level_per_eV_per_atom": 0.37, "mean_states_per_eV_per_atom_in_ranges_from_the_fermi_level": {"−1.5 to 0 eV": 1.43, "−0.3 to 0 eV": 0.8, "0 to 0.3 eV": 0.35, "0 to 1.5 eV": 0.51}, "shares_at_the_fermi_level_percent": {"Co 3d": 82, "Sn 5p": 11, "Sn 5s": 2, "B 2p": 1, "the rest": 4}, "states_at_the_fermi_level_per_eV_per_atom_of_its_element": {"Co 3d": 0.55, "Sn 5s": 0.017, "Sn 5p": 0.12, "B 2p": 0.055}}, "structure": {"cell": {"a": 5.27, "c": 13.141}, "sites": [["Co", "12k", 0.1683, 0.3366, 0.0897], ["Sn", "2b", 0, 0, 0.25], ["Sn", "2c", "1/3", "2/3", 0.25], ["Sn", "4f", "1/3", "2/3", 0.579], ["B", "2a", 0, 0, 0]], "relaxed_in": "r²SCAN", "starting_structure": "a guess, made by putting other elements into another crystal's structure, and relaxing or resizing it with learned potentials"}, "ground_state": {"method": "r²SCAN", "program": "our DFT code", "energy_above_hull_meV_per_atom": 71, "magnetic_order": "antiferromagnetic"}, "notes_on_the_results": {"notes": ["Within 1.5 eV of the Fermi level the density of states, per eV and atom and averaged over about 0.1 eV, is highest (2.35) at −1.00 eV. It stays above half of that from −1.33 to −0.23 eV. Within 1.5 eV of the Fermi level it is lowest (0.32) at +0.10 eV.", "The remaining notes are on the crystal's structure and ground state.", "DFT often gives a metal weak moments that the real one lacks, so this one's may not be real."]}, "run_times": {"this_property": ["Our DFT code, r²SCAN single point with density of states (44 atoms, 84 k-points, 520-point k-mesh for the density of states, spin-polarised): 7.7 min on 16 vCPUs (AMD EPYC)."]}}